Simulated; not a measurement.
{"material": "LiAg2Al", "space_group": "Fm-3m (225)", "method": "Plane-wave PAW DFT in our DFT code, on a perfect, fully ordered crystal, which may really be disordered, or stable only at another pressure or temperature. The main method, r²SCAN, relaxed it at 0 K within its space group, and searched its primitive cell for a lower electronic or magnetic state. Its Fermi surface is in r²SCAN, PBEsol, LAK (the meta-GGA of Lebeda, Aschebrock and Kümmel), HSE06 and r²SCAN with spin–orbit coupling, all from that structure and any moments, with no further search. Spin–orbit coupling is left out unless it's named. The interpolated bands were cut into sheets at a row of energies, for a thermal mean at 295 K, and Chambers's formula was summed over the electrons' semiclassical orbits on them, without magnetic breakdown. Except in any section on phonons, the scattering isn't calculated. Every state is assumed to have either the same mean free path λ or the same relaxation time, whose size then cancels from the weak-field Hall coefficient.", "definitions": "The Hall tensor R is that of E = (R B) × J, and is negative for electrons. Its mean is a third of its trace. The Hall density is 1/|eR|, from that mean, and counts the carriers only for a single round pocket. ρλ is the resistivity times an equal path, and its mean is that of the mean conductivity. The Hall mobility is the size of the mean R over the mean resistivity, so in an anisotropic metal it mixes directions. It's left out where the anisotropy is extreme, or puts it above the mobility for every choice of axes. The ballistic conductance is per area of the named plane. x lies along a, y in the plane of a and b, and z at right angles to both.", "tests": "Our tests, as shares of a Hall tensor's largest component (or of 0.5e-10 m³/C, if that is more), for assumed scattering: in the main method, finer meshes and sheets moved about 4,000 metals' tensors at 0 K by a median 0.3%, about one in 100 by over 10%, and the worst by 56%. Our own sum over the triangles stands in for the orbits where the usual sheets failed, where ρλ differs over tenfold between directions, or where the tensors at 0 and 295 K lie very far apart. In PBEsol, VASP with BoltzTraP2 repeated 131 cells of up to 8 atoms within a median 2.5% for equal paths and 5% for equal times, though a tenth were over about 20% off, and the worst 73%. The finer settings moved the mean transverse magnetoresistance at 100 T nm by a median 0.3% of itself and up to 20%, where it's over 0.001%. HSE06's k-mesh is twice as coarse as the others', and neither it nor the phonons' meshes were tested.", "lab_check": "Our Hall coefficients missed their lab check, which was fixed beforehand for equal paths. In 15 nonmagnetic compounds at room temperature, two of them silicides and none an aluminide, the main method's differed from the measured ones by a median 59%, with one sign wrong, and 5 of 14 elements' signs were wrong too. For equal times the compounds' differed by 57%, with no sign wrong. With the phonons' own scattering they differed by 39%, with no sign wrong, in the 14 that gave a value. Most of the measurements are of films or were read off figures, and three doubtful ones were left out. Other studies of three of our worst misses, which we looked for only afterwards, differ from those used by up to tenfold and lie nearer to ours, so these figures may overstate our errors up to twofold.", "series": ["Crystals in Fm-3m with 2 Ag, 1 Li and 1 X in the primitive cell: Hall coefficients"], "doubts": ["Some of these results are doubtful; see the notes after them."], "with_the_phonons'_scattering": {"method": "The linearised Boltzmann equation was solved at 295 K, at each functional's own 0 K lattice and without spin–orbit coupling, with harmonic phonons and their couplings from density-functional perturbation theory. It leaves out thermal expansion, anharmonicity, defects and all other scattering. The mean free path is ρλ over the resistivity, averaged over three axes.", "by_method": {"r²SCAN": {"Hall_coefficient_1e-10_m3_C": 0.544, "resistivity_uohm_cm": 4.73, "mean_free_path_nm": 18.5, "Hall_mobility_cm2_V_s": 12.0, "cell_lengths_A": [6.286, 6.286, 6.286]}, "PBEsol": {"Hall_coefficient_1e-10_m3_C": 0.576, "resistivity_uohm_cm": 4.6, "mean_free_path_nm": 18.8, "Hall_mobility_cm2_V_s": 13.0, "cell_lengths_A": [6.238, 6.238, 6.238]}, "RPBE": {"Hall_coefficient_1e-10_m3_C": 0.561, "resistivity_uohm_cm": 5.33, "mean_free_path_nm": 17.1, "Hall_mobility_cm2_V_s": 11.0, "cell_lengths_A": [6.421, 6.421, 6.421]}}, "the_resistivity's_lab_check": "This method missed its lab check. At room temperature the main method differed from the measured phonon-limited resistivities of 10 compounds by a factor of 1.6 on average (7 too low). Studies of one compound can differ by 70%. It differed from 16 less certain values, most of which include defects' resistance, by a factor of 1.9 on average (15 too low)."}, "Hall_coefficient_at_295_K_for_assumed_scattering_1e-10_m3_C": {"r²SCAN": {"equal_mean_free_paths": 0.605, "equal_relaxation_times": 0.456}, "PBEsol": {"equal_mean_free_paths": 0.596, "equal_relaxation_times": 0.466}, "LAK": {"equal_mean_free_paths": 0.618, "equal_relaxation_times": 0.452}, "HSE06": {"equal_mean_free_paths": 0.606, "equal_relaxation_times": 0.442}, "r²SCAN with spin–orbit coupling": {"equal_mean_free_paths": 0.592, "equal_relaxation_times": 0.436}}, "its_mean_for_equal_paths": {"sign": "All 5 methods with a value have it positive, though they share that assumption.", "range_across_methods_1e-10_m3_C": 0.026, "as_percent_of_their_mean_size": 4.3}, "from_that_mean": {"r²SCAN": {"sign": "as of holes", "Hall_density_1e22_per_cm3": 10.3, "Hall_density_per_atom": 1.6, "Hall_mobility_for_each_nm_of_path_cm2_V_s": 0.691}, "PBEsol": {"sign": "as of holes", "Hall_density_1e22_per_cm3": 10.5, "Hall_density_per_atom": 1.63, "Hall_mobility_for_each_nm_of_path_cm2_V_s": 0.68}, "LAK": {"sign": "as of holes", "Hall_density_1e22_per_cm3": 10.1, "Hall_density_per_atom": 1.57, "Hall_mobility_for_each_nm_of_path_cm2_V_s": 0.707}, "HSE06": {"sign": "as of holes", "Hall_density_1e22_per_cm3": 10.3, "Hall_density_per_atom": 1.6, "Hall_mobility_for_each_nm_of_path_cm2_V_s": 0.694}, "r²SCAN with spin–orbit coupling": {"sign": "as of holes", "Hall_density_1e22_per_cm3": 10.5, "Hall_density_per_atom": 1.64, "Hall_mobility_for_each_nm_of_path_cm2_V_s": 0.673}}, "by_band_in_r²SCAN_for_equal_paths": {"about": "The bands near the Fermi level, upwards in energy, but for those with next to no part. Two that a screw axis sticks together on a face of the zone count as one.", "bands": [{"percent_of_the_conductivity": 13.1, "part_of_the_mean_Hall_coefficient_1e-10_m3_C": 0.439}, {"percent_of_the_conductivity": 44.6, "part_of_the_mean_Hall_coefficient_1e-10_m3_C": 0.424}, {"percent_of_the_conductivity": 42.3, "part_of_the_mean_Hall_coefficient_1e-10_m3_C": -0.258}]}, "magnetoresistance": {"about": "The rise of the resistivity in a field, in % and to no finer than 0.001, for equal paths. It depends only on the field times the path. A mean is over fields and currents along x, y and z. These values have no lab check.", "transverse_mean": {"r²SCAN": {"100 T nm": 0.53, "1000 T nm": 18.0}, "PBEsol": {"100 T nm": 0.53, "1000 T nm": 19.0}, "LAK": {"100 T nm": 0.56, "1000 T nm": 18.0}, "HSE06": {"100 T nm": 0.56, "1000 T nm": 18.0}, "r²SCAN with spin–orbit coupling": {"100 T nm": 0.47, "1000 T nm": 18.0}}, "longitudinal_mean": {"r²SCAN": {"100 T nm": 0.2, "1000 T nm": 8.0}, "PBEsol": {"100 T nm": 0.21, "1000 T nm": 8.1}, "LAK": {"100 T nm": 0.2, "1000 T nm": 7.9}, "HSE06": {"100 T nm": 0.2, "1000 T nm": 8.1}, "r²SCAN with spin–orbit coupling": {"100 T nm": 0.2, "1000 T nm": 8.2}}}, "Fermi_surface": {"r²SCAN": {"rho_lambda_1e-16_ohm_m2": 8.76, "mean_speed_1e5_m_s": 13.1, "ballistic_conductance_1e15_S_m2": {"(001)": 0.854, "(110)": 0.843, "(111)": 0.871}}, "PBEsol": {"rho_lambda_1e-16_ohm_m2": 8.76, "mean_speed_1e5_m_s": 12.4, "ballistic_conductance_1e15_S_m2": {"(001)": 0.856, "(110)": 0.843, "(111)": 0.87}}, "LAK": {"rho_lambda_1e-16_ohm_m2": 8.74, "mean_speed_1e5_m_s": 13.1, "ballistic_conductance_1e15_S_m2": {"(001)": 0.857, "(110)": 0.844, "(111)": 0.874}}, "HSE06": {"rho_lambda_1e-16_ohm_m2": 8.73, "mean_speed_1e5_m_s": 14.3, "ballistic_conductance_1e15_S_m2": {"(001)": 0.858, "(110)": 0.845, "(111)": 0.875}}, "r²SCAN with spin–orbit coupling": {"rho_lambda_1e-16_ohm_m2": 8.8, "mean_speed_1e5_m_s": 13.0, "ballistic_conductance_1e15_S_m2": {"(001)": 0.849, "(110)": 0.84, "(111)": 0.868}}}, "at_0_K": {"Hall_coefficient_1e-10_m3_C": {"r²SCAN": {"equal_mean_free_paths": 0.605, "equal_relaxation_times": 0.456}}, "largest_change_of_a_component_with_finer_meshes_and_sheets_in_r²SCAN": {"equal_mean_free_paths": {"1e-10_m3_C": 0.001, "percent_of_the_largest_component": 0.1}, "equal_relaxation_times": {"1e-10_m3_C": 0.001, "percent_of_the_largest_component": 0.2}}}, "copper_calculated_likewise": {"Hall_coefficient_at_295_K_1e-10_m3_C": {"with_the_phonons'_scattering": {"r²SCAN": -0.399, "PBEsol": -0.389, "RPBE": -0.477}, "equal_mean_free_paths": {"r²SCAN": -0.357, "PBEsol": -0.358, "LAK": -0.35, "HSE06": -0.375}, "equal_relaxation_times": {"r²SCAN": -0.452, "PBEsol": -0.453, "LAK": -0.444, "HSE06": -0.472}}, "transverse_magnetoresistance_at_100_T_nm_percent": {"r²SCAN": 0.027, "PBEsol": 0.027, "LAK": 0.027, "HSE06": 0.028}}, "structure_in_r²SCAN": {"conventional_cell": {"lengths_A": [6.286, 6.286, 6.286], "angles_deg": [90.0, 90.0, 90.0]}, "primitive_vectors_A": [[0.0, 3.143, 3.143], [3.143, 0.0, 3.143], [3.143, 3.143, 0.0]], "fractional_sites": [["Li", 0.0, 0.0, 0.0], ["Ag", 0.25, 0.25, 0.25], ["Ag", 0.75, 0.75, 0.75], ["Al", 0.5, 0.5, 0.5]]}, "notes_on_the_results": {"doubts": ["In HSE06 the program warned of a possible lower state, with a gap or unpaired spins, though true metals can get that warning too. None was searched for."]}, "run_times": ["r²SCAN relaxation of the crystal, with a search for lower electronic states, in our DFT code (4 atoms): 19 s on 32 vCPUs (AMD EPYC).", "r²SCAN Fermi sheets at 295 K, with their orbits in a magnetic field, in our DFT code (4 atoms): 116 s on 16 vCPUs (Intel Xeon).", "r²SCAN Fermi sheets at 0 K, with their orbits in a magnetic field, in our DFT code, 2 runs (4 atoms): 39 to 73 s each on 16 vCPUs (Intel Xeon).", "PBEsol Fermi sheets at 295 K, with their orbits in a magnetic field, in our DFT code (4 atoms): 47 s on 16 vCPUs (Intel Xeon).", "LAK Fermi sheets at 295 K, with their orbits in a magnetic field, in our DFT code (4 atoms): 109 s on 16 vCPUs (AMD EPYC 9755).", "HSE06 Fermi sheets at 295 K, with their orbits in a magnetic field, in our DFT code (4 atoms): 96 s on 16 vCPUs (Intel Xeon).", "r²SCAN with spin–orbit coupling Fermi sheets at 295 K, with their orbits in a magnetic field, in our DFT code (4 atoms): 74 s on 16 vCPUs (Intel Xeon).", "r²SCAN phonons and their Hall coefficient, in our DFT code (4 atoms): 430 s on 32 vCPUs (AMD EPYC).", "PBEsol relaxation of the crystal, with a search for lower electronic states, in our DFT code (4 atoms): 18 s on 32 vCPUs (Intel Xeon).", "PBEsol phonons and their Hall coefficient, in our DFT code (4 atoms): 308 s on 32 vCPUs (AMD EPYC).", "RPBE relaxation of the crystal, with a search for lower electronic states, in our DFT code (4 atoms): 26 s on 32 vCPUs (AMD EPYC 9755).", "RPBE phonons and their Hall coefficient, in our DFT code (4 atoms): 516 s on 32 vCPUs (Intel Xeon)."]}